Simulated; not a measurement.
{"material": "amorphous Sb₂₄Ge₇Se₆₉", "family": "selector and phase-change alloys", "design": {"base": "Se", "second": "Ge", "second_percent": 7, "third": "Sb", "third_percent": 24, "fourth": null, "fourth_percent": 0}, "nominal_atomic_percent": {"Ge": 7.0, "Sb": 24.0, "Se": 69.0}, "method": "One cell of this glass, which learned potentials quenched from the melt and DFT then relaxed. One cell's values scatter about the glass's. The melts were cooled under a load, which was chosen to bring six trial glasses near their measured densities. So fast a quench leaves more disorder than a real glass has, and the composition may really crystallise or unmix. The cells were relaxed in r²SCAN+rVV10 at one k-point, without spin, first by VASP and then more tightly by our DFT code, which moved this cell's atoms by up to 0.72 Å. The density, the neighbours, the spectrum and HSE06's levels are our DFT code's, of the cells as it left them. The moduli, the formation energy and any dielectric constant are VASP's, of the cells as VASP had left them. A cell counts as relaxed if no force is over 0.15 eV/Å. A learned potential proposes how the ions follow a strain or a field, and directions in which it slides are pinned. That can leave one cell's modulus a fifth too high. The moduli are Voigt's averages, an upper bound. Neighbours are counted within 0.4 Å of the sum of their covalent radii but not across four-membered rings, and their means are over the atoms. The mean bond length averages each kind of bond's median. The formation energy is from the elements' crystals and molecules, whose runs had their own cutoff and k-meshes, with no correction. The electrons' responses are plain r²SCAN's. The spectrum is our DFT code's, of independent electrons on a 2×2×2 mesh, with the empty bands raised by HSE06's shift. Tauc's line is fitted where α is 100,000 to 400,000 per cm. The index is at 1550 nm, from that spectrum alone. The index leaves out the defects' absorption, below the Tauc gap or under 0.25 eV in r²SCAN. From that cut up to the foot of the range of Tauc's fit, or to 0.2 eV above the cut if that is higher, ε₂ is capped by a curve of Tauc's form, (1 − cut/E)², which is scaled to meet the spectrum there, so that ε₂ falls to zero with no step. That shape is a choice. The cut, and the share of ε₂ that the cap keeps, are the whole glass's. A nearly gapless cell's index can be a fifth from the others'. In plain r²SCAN this cell's gap is 0.34 eV at Γ, but 0.25 eV on the spectrum's mesh, so a gap at Γ overstates its band gap.", "check_against_measurements": {"summary": "Against measurements on chalcogenide films and glasses, this method's mean error, and its root-mean-square error in a change, were: density 3% low and 4% (32 cases, and 1 with no value); Young's modulus 14% low and 20% (32 cases); index 7% high and 11% (18 cases); dielectric constant κ 4% high and 24% (8 cases, and 2 with no value); Tauc gap 22% low and 29% (27 cases). Over amorphous materials of all sorts, they were 1% high and 2% for 50 bond lengths, and 1% high and 13% for 53 coordination numbers. Between like materials the Tauc gap did no better than predicting no change. There were too few cases to judge dielectric constant κ. No formation energy or thermal conductivity was compared. The check didn't have the cap on the spectrum, or our DFT code's relaxation, spectra and levels, so the errors with those are untested.", "properties": {"density": {"bar": "met", "least_change_taken_as_resolved": "10%"}, "Young's modulus": {"bar": "missed, with an error in a change of 20%, against a bar of 13% and 44% for predicting no change", "least_change_taken_as_resolved": "22%"}, "refractive index": {"bar": "missed, with an error in a change of 11%, against a bar of 3.5% and 22% for predicting no change", "least_change_taken_as_resolved": "13%"}, "mean bond length": {"bar": "missed, with an error in a change of 2.7% among films, against a bar of 2% and 22% for predicting no change", "least_change_taken_as_resolved": "4%"}, "mean coordination number": {"bar": "missed, with an error in a change of 13% (15% among films), against a bar of 10% and 69% for predicting no change", "least_change_taken_as_resolved": "17%"}}, "failed": {"Tauc gap, between like materials": "an error in a change of 29%, against a bar of 9% and 24% for predicting no change"}}, "atoms_in_the_cell": {"Ge": 7, "Sb": 24, "Se": 69}, "density_g_per_cm3": 4.93, "youngs_modulus_gpa": null, "mean_coordination": 2.5, "mean_bond_length_angstrom": 2.552, "formation_energy_ev_per_atom": -0.136, "refractive_index": 3.056, "tauc_gap_ev": 1.331, "bulk_modulus_gpa": null, "shear_modulus_gpa": null, "hse06_gap_between_levels_at_gamma_ev": 0.609, "failures": ["It gave no response to a field. As VASP had left it, its ε∞ was very uneven or far too large, as a level in the gap can make it, and is left out."], "structure_from_the_learned_potential": {"cubic_cell_side_angstrom": 14.335, "positions_angstrom": {"Ge": [[8.465, 8.005, 13.42], [13.141, 13.895, 14.013], [4.782, 5.239, 9.375], [0.011, 9.368, 6.315], [8.068, 0.724, 11.528], [12.928, 4.296, 8.989], [5.641, 10.967, 3.536]], "Sb": [[8.204, 3.176, 8.572], [1.457, 6.316, 1.862], [2.855, 13.187, 13.849], [7.047, 11.287, 12.37], [10.822, 1.127, 1.675], [1.287, 10.017, 13.137], [4.498, 2.195, 0.975], [12.197, 11.989, 5.299], [4.065, 7.831, 11.449], [12.097, 8.069, 1.096], [13.361, 5.86, 5.895], [0.707, 2.648, 6.546], [11.144, 5.097, 11.744], [3.562, 1.624, 9.981], [6.508, 9.338, 6.831], [8.104, 3.877, 2.172], [5.581, 6.962, 1.835], [10.583, 8.752, 4.429], [9.062, 9.184, 10.065], [1.236, 1.164, 1.777], [11.196, 13.421, 11.199], [0.446, 11.588, 9.498], [5.536, 3.076, 5.265], [2.846, 13.631, 7.229]], "Se": [[6.496, 9.902, 10.209], [7.222, 9.388, 4.291], [9.104, 2.442, 0.205], [12.954, 1.872, 0.367], [12.232, 8.555, 10.138], [3.737, 3.51, 8.131], [1.325, 0.66, 8.905], [12.005, 9.008, 6.672], [10.934, 5.584, 9.156], [2.521, 11.372, 11.118], [0.443, 4.999, 14.187], [3.476, 6.888, 0.34], [11.501, 3.217, 3.262], [1.494, 7.746, 11.918], [0.405, 11.411, 5.182], [6.915, 0.371, 13.613], [12.514, 5.468, 0.246], [4.853, 14.051, 8.825], [1.083, 9.311, 8.425], [0.341, 4.188, 4.423], [3.855, 7.351, 8.859], [8.701, 11.692, 2.006], [0.396, 5.555, 8.161], [0.329, 12.883, 1.154], [13.755, 13.964, 11.741], [7.149, 5.317, 4.791], [6.418, 12.06, 1.567], [6.708, 2.434, 10.61], [0.823, 7.532, 5.112], [3.242, 1.102, 5.431], [2.953, 3.389, 2.609], [9.247, 4.78, 5.721], [3.526, 9.976, 3.1], [0.378, 8.654, 1.355], [9.814, 2.686, 4.825], [6.525, 1.882, 3.056], [6.28, 8.638, 13.934], [6.26, 4.767, 0.559], [4.521, 7.303, 5.718], [5.098, 13.705, 12.362], [4.014, 5.833, 3.955], [10.271, 1.554, 11.493], [3.637, 14.074, 1.947], [11.744, 14.091, 8.666], [8.127, 12.934, 10.478], [4.495, 5.232, 11.713], [8.511, 6.916, 11.268], [8.795, 8.387, 7.464], [3.426, 9.42, 5.444], [9.492, 10.128, 12.95], [12.901, 10.581, 11.173], [11.75, 6.731, 3.332], [3.534, 10.571, 0.086], [12.403, 0.142, 4.681], [11.612, 10.512, 2.873], [13.277, 3.57, 11.189], [2.11, 1.729, 13.698], [6.964, 5.435, 8.439], [6.94, 12.058, 6.913], [11.926, 11.845, 7.993], [12.389, 7.352, 12.213], [10.987, 13.064, 14.215], [5.529, 12.767, 5.219], [8.974, 13.248, 3.788], [7.246, 1.692, 6.63], [9.453, 6.787, 0.795], [9.426, 12.151, 5.74], [0.438, 0.505, 4.98], [12.464, 2.728, 7.287]]}}, "structure_relaxed_by_dft": {"cubic_cell_side_angstrom": 14.407, "positions_angstrom": {"Ge": [[8.529, 8.057, 13.368], [13.248, 14.083, 13.848], [4.763, 5.249, 9.455], [0.143, 9.345, 6.651], [7.962, 0.678, 11.616], [12.93, 4.223, 9.016], [5.783, 10.894, 3.571]], "Sb": [[8.16, 3.128, 8.646], [1.519, 6.517, 1.945], [2.878, 13.248, 13.932], [6.996, 11.242, 12.284], [11.062, 1.078, 1.745], [1.157, 10.05, 13.395], [4.813, 2.4, 1.076], [12.478, 11.977, 5.497], [4.102, 7.974, 11.431], [12.055, 8.023, 0.98], [13.518, 5.883, 5.949], [0.697, 2.626, 6.54], [11.127, 5.151, 11.756], [3.659, 1.462, 9.988], [6.812, 9.295, 6.702], [8.266, 3.85, 2.329], [5.719, 7.057, 1.814], [10.815, 8.786, 4.638], [9.142, 9.217, 9.977], [1.434, 1.238, 1.688], [11.062, 13.468, 11.283], [0.215, 11.747, 9.717], [5.46, 3.336, 5.559], [2.999, 13.752, 7.067]], "Se": [[6.549, 9.893, 10.085], [7.44, 9.333, 4.164], [9.032, 2.156, 0.458], [13.036, 1.934, 0.248], [12.257, 8.592, 10.257], [3.679, 3.492, 8.267], [1.434, 0.495, 8.84], [12.202, 8.945, 6.895], [10.96, 5.571, 9.184], [2.243, 11.736, 11.377], [0.509, 5.187, 14.343], [3.543, 7.048, 0.412], [11.606, 3.118, 3.371], [1.556, 7.887, 12.059], [0.566, 11.463, 5.662], [6.807, 0.164, 13.672], [12.629, 5.48, 0.331], [4.984, 14.081, 8.71], [1.109, 9.429, 8.807], [0.423, 4.224, 4.456], [3.743, 7.314, 8.886], [8.651, 11.936, 1.881], [0.349, 5.503, 8.245], [0.406, 12.865, 0.751], [13.616, 14.191, 11.518], [7.338, 5.38, 4.89], [6.357, 11.82, 1.451], [6.616, 2.406, 10.703], [0.991, 7.574, 5.377], [3.316, 1.242, 5.322], [2.887, 3.45, 2.372], [9.373, 4.666, 5.831], [3.581, 9.947, 3.505], [0.349, 8.786, 1.412], [9.768, 2.549, 4.826], [6.39, 2.103, 3.23], [6.283, 8.521, 13.831], [6.417, 4.773, 0.632], [4.729, 7.253, 5.952], [5.024, 13.613, 12.316], [4.222, 6.068, 4.01], [10.16, 1.516, 11.595], [3.703, 14.155, 1.897], [11.031, 14.042, 8.57], [7.992, 12.991, 10.493], [4.589, 5.394, 11.8], [8.614, 6.956, 11.24], [8.915, 8.118, 7.486], [3.621, 9.468, 5.789], [9.477, 10.204, 12.864], [12.771, 10.643, 11.323], [11.913, 6.857, 3.347], [3.457, 10.636, 0.084], [12.538, 0.032, 4.757], [11.867, 10.726, 3.269], [13.229, 3.559, 11.236], [2.087, 1.391, 13.538], [6.93, 5.392, 8.491], [7.506, 12.187, 6.644], [11.175, 11.819, 7.946], [12.542, 7.292, 12.266], [11.176, 13.07, 14.167], [5.786, 12.732, 5.215], [8.543, 13.819, 3.357], [7.182, 1.749, 6.641], [9.499, 6.891, 0.741], [9.424, 13.218, 5.365], [0.502, 0.499, 4.928], [12.51, 2.661, 7.297]]}}, "structure_as_vasp_had_left_it": {"cubic_cell_side_angstrom": 14.407, "positions_angstrom": {"Ge": [[8.502, 8.127, 13.388], [13.29, 14.032, 13.949], [4.826, 5.323, 9.393], [0.134, 9.326, 6.545], [8.037, 0.744, 11.604], [12.885, 4.266, 8.994], [5.72, 10.891, 3.525]], "Sb": [[8.221, 3.17, 8.607], [1.487, 6.473, 1.88], [2.917, 13.233, 13.923], [6.991, 11.338, 12.306], [11.024, 1.07, 1.768], [1.224, 10.051, 13.384], [4.786, 2.329, 1.046], [12.452, 11.906, 5.436], [4.142, 8.002, 11.416], [12.041, 8.015, 0.919], [13.485, 5.86, 5.892], [0.659, 2.632, 6.552], [11.093, 5.212, 11.736], [3.657, 1.647, 10.008], [6.64, 9.212, 6.756], [8.244, 3.834, 2.314], [5.658, 6.998, 1.826], [10.779, 8.741, 4.533], [9.114, 9.308, 10.0], [1.436, 1.154, 1.764], [11.132, 13.504, 11.334], [0.253, 11.757, 9.662], [5.46, 3.24, 5.496], [2.89, 13.8, 7.21]], "Se": [[6.512, 9.975, 10.114], [7.366, 9.371, 4.237], [9.103, 2.227, 0.395], [13.075, 1.883, 0.359], [12.234, 8.657, 10.226], [3.748, 3.577, 8.175], [1.394, 0.669, 8.965], [12.19, 8.925, 6.791], [10.931, 5.641, 9.154], [2.305, 11.705, 11.345], [0.485, 5.174, 14.25], [3.525, 6.96, 0.35], [11.624, 3.111, 3.384], [1.576, 7.892, 12.023], [0.551, 11.399, 5.459], [6.894, 0.264, 13.68], [12.612, 5.456, 0.264], [4.933, 14.19, 8.787], [1.083, 9.432, 8.719], [0.407, 4.183, 4.419], [3.805, 7.391, 8.849], [8.709, 11.969, 2.098], [0.323, 5.508, 8.201], [0.448, 12.794, 0.83], [13.692, 14.166, 11.633], [7.292, 5.339, 4.857], [6.441, 11.981, 1.522], [6.695, 2.48, 10.694], [0.981, 7.524, 5.314], [3.25, 1.216, 5.393], [2.882, 3.396, 2.383], [9.342, 4.669, 5.796], [3.554, 9.882, 3.321], [0.368, 8.774, 1.358], [9.766, 2.55, 4.812], [6.434, 2.002, 3.163], [6.26, 8.586, 13.884], [6.4, 4.745, 0.612], [4.621, 7.186, 5.849], [5.067, 13.728, 12.334], [4.123, 5.932, 3.947], [10.24, 1.57, 11.585], [3.745, 14.119, 1.913], [11.453, 13.998, 8.656], [8.072, 13.042, 10.5], [4.619, 5.406, 11.742], [8.584, 7.03, 11.253], [8.919, 8.326, 7.483], [3.576, 9.406, 5.627], [9.467, 10.27, 12.915], [12.804, 10.7, 11.299], [11.937, 6.819, 3.279], [3.543, 10.601, 0.053], [12.473, 0.003, 4.748], [11.816, 10.67, 3.147], [13.192, 3.595, 11.214], [2.078, 1.383, 13.61], [7.012, 5.453, 8.468], [7.043, 12.094, 6.832], [11.61, 11.75, 8.1], [12.56, 7.333, 12.207], [11.166, 13.094, 14.218], [5.589, 12.737, 5.168], [8.717, 13.648, 3.798], [7.215, 1.726, 6.645], [9.486, 6.927, 0.739], [9.26, 12.653, 5.776], [0.41, 0.467, 4.99], [12.449, 2.709, 7.272]]}}, "notes_on_the_results": {"why_null": "Values of youngs_modulus_gpa, bulk_modulus_gpa and shear_modulus_gpa that aren't known to be sound are left out."}, "run_times": ["melt and quench on a learned NEP in LAMMPS, and an anneal on PET-MAD-S 1.6, 6 runs (100 atoms): 974 to 1,531 s each on 4 vCPUs (AMD EPYC).", "r²SCAN+rVV10 relaxation in our DFT code, 6 runs (100 atoms): 85 to 435 s each on 8 vCPUs (AMD EPYC, Intel Xeon).", "r²SCAN optical spectrum and HSE06 levels in our DFT code, 6 runs (100 atoms): 121 to 295 s each on 16 vCPUs (AMD EPYC, Intel Xeon)."]}